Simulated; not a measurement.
{"formula": "SrPdIn2Si", "space_group": "I4mm", "property": "relaxed structure and formation energy", "method": {"name": "r²SCAN", "program": "dft", "known_error": "On alloys and other crystals with few anions or none in our tests, it missed measured formation enthalpies by 0.05 eV per atom and volumes by 1.5% on average. Its competing phases and elements may have used any of our builds. Put on one zero, their energies agreed within 0.13 meV per atom in nine of ten, but about one magnetic run in fifty ended in another state."}, "notes": ["A learned potential took the relaxation's first steps, and DFT finished it. No distortion of lower symmetry was looked for, except any that an order of spins or orbitals brings, so the crystal may be unstable against one.", "The hull is built from a list of measured and predicted phases of these elements, in the same method. Most of those were relaxed by a learned potential and then loosely by DFT, which in a few left the potential's cell as it was.", "In our tests the cohesive energies of 22 transition metals missed by 0.4 eV per atom on average, and a compound carries its elements' errors in proportion.", "The states at the Fermi level are averaged over about 0.1 eV.", "Our list of phases has no other structure of this formula, so none was compared."], "structure": {"cell": {"a": 4.449, "c": 11.624}, "sites": [["Sr", "2a", 0, 0, 0], ["Pd", "2a", 0, 0, 0.3873], ["In", "4b", 0, 0.5, 0.249], ["Si", "2a", 0, 0, 0.5917]], "relaxed_in": "r²SCAN", "before_relaxation": {"source": "a guess, made by putting other elements into a known structure and scaling its cell", "space_group": "I4mm", "cell": {"a": 4.507, "c": 11.258}, "sites": [["Sr", "2a", 0, 0, 0], ["Pd", "2a", 0, 0, 0.3719], ["In", "4b", 0, 0.5, 0.248], ["Si", "2a", 0, 0, 0.5882]]}}, "values": {"formation_energy_eV_per_atom": -0.583, "energy_above_hull_meV_per_atom": 21, "cohesive_energy_eV_per_atom": 3.65, "band_gap_eV": 0.0, "states_at_fermi_level_per_eV_per_atom": 0.36, "unenhanced_sommerfeld_coefficient_mJ_per_K2_per_mol_of_atoms": 0.85, "density_g_per_cm3": 6.52, "volume_Å3_per_atom": 23.01, "magnetic_order": "none", "dimensions_of_bonding": 3, "is_polar": true, "nearest_neighbours_Å": {"Pd–Si": 2.38, "Pd–In": 2.74, "Sr–Si": 3.32}, "neighbours": {"Sr": "4 Si at 3.32 Å, 4 Pd at 3.41 Å and 8 In (4 at 3.65 and 4 at 3.67 Å)", "Pd": "1 Si at 2.38 Å, 4 In at 2.74 Å and 4 Sr at 3.41 Å", "In": "2 Pd at 2.74 Å, 2 Si at 2.88 Å, 4 In at 3.15 Å and 4 Sr (2 at 3.65 and 2 at 3.67 Å) [distorted cuboctahedron]", "Si": "1 Pd at 2.38 Å, 4 In at 2.88 Å and 4 Sr at 3.32 Å"}, "lowest_mixture_of_other_formulas": [{"formula": "Sr2Pd3Si5", "space_group": "Ibam", "share_of_atoms": 0.4, "formation_energy_eV_per_atom": -0.656, "structure_is_from": "Alexandria"}, {"formula": "SrIn2", "space_group": "P6_3/mmc", "share_of_atoms": 0.36, "formation_energy_eV_per_atom": -0.621, "structure_is_from": "the Materials Project"}, {"formula": "Pd3In7", "space_group": "Im-3m", "share_of_atoms": 0.16, "formation_energy_eV_per_atom": -0.458, "structure_is_from": "the Materials Project"}, {"formula": "Pd2In3", "space_group": "P-3m1", "share_of_atoms": 0.08, "formation_energy_eV_per_atom": -0.556, "structure_is_from": "the Materials Project"}], "energy_above_that_mixture_meV_per_atom": 21}, "notes_on_the_results": {"notes": ["The formation energy is relative to fcc Sr (ferromagnetic in r²SCAN, unlike the real metal; the moments lower that metal by about 8 meV per Sr atom), fcc Pd (ferromagnetic in r²SCAN, unlike the real metal; the moments lower that metal by about 10 meV per Pd atom), tetragonal In and diamond Si.", "No moments survive from a start with parallel spins."]}, "run_times": {"relaxation_and_ground_state": ["The learned potential PET-MAD, first guess at the structure, which DFT may not use (5 atoms): 8 s on 4 vCPUs (Intel Xeon).", "r²SCAN single point, 4 runs (5 atoms): from 6 s (256 k-points, light settings) to 15 s (864 k-points) on 4 vCPUs (AMD EPYC), summing to 39 s.", "r²SCAN relaxation (5 atoms, 400 k-points, 5 steps): 15 s on 4 vCPUs (AMD EPYC).", "r²SCAN relaxation (5 atoms, 864 k-points, 5 steps): 10 s on 16 vCPUs (AMD EPYC).", "r²SCAN single point with band energies (5 atoms, 400 k-points, bands at 184 k-points): 24 s on 4 vCPUs (AMD EPYC).", "Together these used 8.4 vCPU-minutes."]}}